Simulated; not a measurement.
{"series": "The ions of HfIX, in the gas", "what_changes": "the ligand X", "about": "These values are gathered from the members' own records, and the series may have further members that aren't given here. A pair of members is compared in the methods that have both. The methods disagree on it if two put it in opposite orders, each by more than any stated margin, and it's otherwise too close to tell if one is within that margin. Signs are counted likewise. A percentage is null where the mean size is within the margin. Agreement between methods doesn't show that they're right.", "quantities": [{"quantity": "the vertical ionisation energy, in eV", "methods_and_checks": ["Single points in PySCF, in a triple-zeta basis with diffuse functions (quadruple zeta for CCSD(T)), on ωB97X-D3(BJ) structures, with a shared spin–orbit shift and, unless the value is vertical, zero-point energy. A member may never have been made. The check that follows covers only the members that are marked as within it. On 24 measured vertical ionisation energies of transition metals' compounds (d⁰ and d¹⁰ halides and oxides, metallocenes and two carbonyls), ωB97M-V is off by a mean of 0.22 eV (2.3%), which passes the limit of 5% that was set beforehand, as do its trends."], "members": [{"member": "HfI2 (X = I)", "note": "In ωB97M-V, HfI2 is a mixture of spins (⟨S²⟩ is 0.25, against 0.00 for a pure singlet), and no energy is corrected for that.", "ωB97M-V": 7.87, "PBE0-D3(BJ)": 7.62, "r²SCAN-D4": 7.75, "B2GP-PLYP-D3(BJ)": 7.53, "CCSD(T)": 7.64}, {"member": "HfI(NMe2) (X = NMe2, dimethylamido)", "ωB97M-V": 6.82, "PBE0-D3(BJ)": 6.6, "r²SCAN-D4": 6.62, "B2GP-PLYP-D3(BJ)": 6.61, "CCSD(T)": 6.81}], "agreement": {"margin": 0.05, "all methods": {"on_each_member's_sign": {"agree": 2, "disagree": 0}, "on_each_pair's_order": {"agree": 1, "disagree": 0}}, "PBE0-D3(BJ) against ωB97M-V": {"on_each_member's_sign": {"agree": 2, "disagree": 0}, "on_each_pair's_order": {"agree": 1, "disagree": 0}, "mean_difference": -0.235, "mean_absolute_difference_as_percent_of_the_mean_size": 3.2, "mean_absolute_difference_in_changes_between_members_as_percent_of_their_mean_size": 2.9}, "r²SCAN-D4 against ωB97M-V": {"on_each_member's_sign": {"agree": 2, "disagree": 0}, "on_each_pair's_order": {"agree": 1, "disagree": 0}, "mean_difference": -0.16, "mean_absolute_difference_as_percent_of_the_mean_size": 2.2, "mean_absolute_difference_in_changes_between_members_as_percent_of_their_mean_size": 7.6}, "B2GP-PLYP-D3(BJ) against ωB97M-V": {"on_each_member's_sign": {"agree": 2, "disagree": 0}, "on_each_pair's_order": {"agree": 1, "disagree": 0}, "mean_difference": -0.275, "mean_absolute_difference_as_percent_of_the_mean_size": 3.7, "mean_absolute_difference_in_changes_between_members_as_percent_of_their_mean_size": 12.4}, "CCSD(T) against ωB97M-V": {"on_each_member's_sign": {"agree": 2, "disagree": 0}, "on_each_pair's_order": {"agree": 1, "disagree": 0}, "mean_difference": -0.12, "mean_absolute_difference_as_percent_of_the_mean_size": 1.6, "mean_absolute_difference_in_changes_between_members_as_percent_of_their_mean_size": 21.0}}}, {"quantity": "the adiabatic ionisation energy, in eV", "methods_and_checks": ["Single points in PySCF, in a triple-zeta basis with diffuse functions (quadruple zeta for CCSD(T)), on ωB97X-D3(BJ) structures, with a shared spin–orbit shift and, unless the value is vertical, zero-point energy. A member may never have been made. Each ion has the lowest form that any start reached. Other isomers weren't searched for, and may lie lower. The check that follows covers only the members that are marked as within it. On 23 measured adiabatic ionisation energies of transition metals' compounds (small oxides, carbonyls, Cp compounds and three monofluorides), ωB97M-V is off by a mean of 0.22 eV (2.9%), which passes the limit of 5% that was set beforehand, as do its trends."], "members": [{"member": "HfI2 (X = I)", "note": "In ωB97M-V, HfI2 is a mixture of spins (⟨S²⟩ is 0.25, against 0.00 for a pure singlet), and no energy is corrected for that.", "ωB97M-V": 7.43, "PBE0-D3(BJ)": 7.12, "r²SCAN-D4": 7.08, "B2GP-PLYP-D3(BJ)": 7.11, "CCSD(T)": 7.28}, {"member": "HfI(NMe2) (X = NMe2, dimethylamido)", "ωB97M-V": 6.57, "PBE0-D3(BJ)": 6.33, "r²SCAN-D4": 6.28, "B2GP-PLYP-D3(BJ)": 6.36, "CCSD(T)": 6.6}], "agreement": {"margin": 0.05, "all methods": {"on_each_member's_sign": {"agree": 2, "disagree": 0}, "on_each_pair's_order": {"agree": 1, "disagree": 0}}, "PBE0-D3(BJ) against ωB97M-V": {"on_each_member's_sign": {"agree": 2, "disagree": 0}, "on_each_pair's_order": {"agree": 1, "disagree": 0}, "mean_difference": -0.275, "mean_absolute_difference_as_percent_of_the_mean_size": 3.9, "mean_absolute_difference_in_changes_between_members_as_percent_of_their_mean_size": 8.1}, "r²SCAN-D4 against ωB97M-V": {"on_each_member's_sign": {"agree": 2, "disagree": 0}, "on_each_pair's_order": {"agree": 1, "disagree": 0}, "mean_difference": -0.32, "mean_absolute_difference_as_percent_of_the_mean_size": 4.6, "mean_absolute_difference_in_changes_between_members_as_percent_of_their_mean_size": 7.0}, "B2GP-PLYP-D3(BJ) against ωB97M-V": {"on_each_member's_sign": {"agree": 2, "disagree": 0}, "on_each_pair's_order": {"agree": 1, "disagree": 0}, "mean_difference": -0.265, "mean_absolute_difference_as_percent_of_the_mean_size": 3.8, "mean_absolute_difference_in_changes_between_members_as_percent_of_their_mean_size": 12.8}, "CCSD(T) against ωB97M-V": {"on_each_member's_sign": {"agree": 2, "disagree": 0}, "on_each_pair's_order": {"agree": 1, "disagree": 0}, "mean_difference": -0.06, "mean_absolute_difference_as_percent_of_the_mean_size": 1.3, "mean_absolute_difference_in_changes_between_members_as_percent_of_their_mean_size": 20.9}}}, {"quantity": "the adiabatic electron affinity, in eV", "methods_and_checks": ["Single points in PySCF, in a triple-zeta basis with diffuse functions (quadruple zeta for CCSD(T)), on ωB97X-D3(BJ) structures, with a shared spin–orbit shift and, unless the value is vertical, zero-point energy. A member may never have been made. Each ion has the lowest form that any start reached. Other isomers weren't searched for, and may lie lower. The check that follows covers only the members that are marked as within it. On 36 measured adiabatic electron affinities of transition metals' compounds (mostly oxides and carbonyls, with only two halides), ωB97M-V is off by a mean of 0.20 eV (9.8%), which passes the limit of 12% that was set beforehand, as do its trends."], "members": [{"member": "HfI2 (X = I)", "note": "In ωB97M-V, HfI2 is a mixture of spins (⟨S²⟩ is 0.25, against 0.00 for a pure singlet), and no energy is corrected for that.", "ωB97M-V": 1.47, "PBE0-D3(BJ)": 1.43, "r²SCAN-D4": 1.37, "B2GP-PLYP-D3(BJ)": 1.51, "CCSD(T)": 1.53}, {"member": "HfI(NMe2) (X = NMe2, dimethylamido)", "ωB97M-V": 0.77, "PBE0-D3(BJ)": 0.77, "r²SCAN-D4": 0.76, "B2GP-PLYP-D3(BJ)": 0.75, "CCSD(T)": 0.74}], "agreement": {"margin": 0.05, "all methods": {"on_each_member's_sign": {"agree": 2, "disagree": 0}, "on_each_pair's_order": {"agree": 1, "disagree": 0}}, "PBE0-D3(BJ) against ωB97M-V": {"on_each_member's_sign": {"agree": 2, "disagree": 0}, "on_each_pair's_order": {"agree": 1, "disagree": 0}, "mean_difference": -0.02, "mean_absolute_difference_as_percent_of_the_mean_size": 1.8, "mean_absolute_difference_in_changes_between_members_as_percent_of_their_mean_size": 5.7}, "r²SCAN-D4 against ωB97M-V": {"on_each_member's_sign": {"agree": 2, "disagree": 0}, "on_each_pair's_order": {"agree": 1, "disagree": 0}, "mean_difference": -0.055, "mean_absolute_difference_as_percent_of_the_mean_size": 4.9, "mean_absolute_difference_in_changes_between_members_as_percent_of_their_mean_size": 12.9}, "B2GP-PLYP-D3(BJ) against ωB97M-V": {"on_each_member's_sign": {"agree": 2, "disagree": 0}, "on_each_pair's_order": {"agree": 1, "disagree": 0}, "mean_difference": 0.01, "mean_absolute_difference_as_percent_of_the_mean_size": 2.7, "mean_absolute_difference_in_changes_between_members_as_percent_of_their_mean_size": 8.6}, "CCSD(T) against ωB97M-V": {"on_each_member's_sign": {"agree": 2, "disagree": 0}, "on_each_pair's_order": {"agree": 1, "disagree": 0}, "mean_difference": 0.015, "mean_absolute_difference_as_percent_of_the_mean_size": 4.0, "mean_absolute_difference_in_changes_between_members_as_percent_of_their_mean_size": 12.9}}}, {"quantity": "the peak of the total cross section for ionisation by electrons, in Å²", "methods_and_checks": ["The binary-encounter-Bethe (BEB) model, on PySCF's Hartree–Fock orbitals with its threshold moved to DFT's ionisation energy, or on G₀W₀'s levels from ωB97X-D3(BJ). Both have core potentials beyond Ne. On 1 measured peak cross section of a transition metal's compound, BEB on Hartree–Fock's levels is off by 0.30 Å² (2.0%), but that is too few to judge."], "members": [{"member": "HfI2 (X = I)", "note": "In ωB97M-V, HfI2 is a mixture of spins (⟨S²⟩ is 0.25, against 0.00 for a pure singlet), and no energy is corrected for that.", "BEB on Hartree–Fock's levels": 15.6, "BEB on G₀W₀'s levels": 16.8}, {"member": "HfI(NMe2) (X = NMe2, dimethylamido)", "BEB on Hartree–Fock's levels": 17.9, "BEB on G₀W₀'s levels": 20.1}], "agreement": {"BEB on G₀W₀'s levels against BEB on Hartree–Fock's levels": {"on_each_member's_sign": {"agree": 2, "disagree": 0}, "on_each_pair's_order": {"agree": 1, "disagree": 0}, "mean_difference": 1.7, "mean_absolute_difference_as_percent_of_the_mean_size": 10.1, "mean_absolute_difference_in_changes_between_members_as_percent_of_their_mean_size": 43.5}}}, {"quantity": "the mean static electronic polarisability, in Å³", "methods_and_checks": ["ωB97M-V without its VV10 term, in PySCF, with all electrons in x2c-TZVPPall and diffuse functions. The polarisability is the electronic part alone, from the dipole in small static fields. The check that follows covers only the members that are marked as within it. On 16 measured polarisabilities (of hydrides, halides, three metallocenes and OsO4), ωB97M-V is off by a mean of 0.31 Å³ (3.6%), which passes the limit of 6% that was set beforehand, as do its trends."], "members": [{"member": "HfI2 (X = I)", "note": "In ωB97M-V, HfI2 is a mixture of spins (⟨S²⟩ is 0.25, against 0.00 for a pure singlet), and no energy is corrected for that.", "ωB97M-V": 18.4}, {"member": "HfI(NMe2) (X = NMe2, dimethylamido)", "ωB97M-V": 20.4}]}]}